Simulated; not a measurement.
{"formula": "TiMoPt2", "space_group": "P4/mmm", "property": "Bader charges", "method": {"name": "r²SCAN, with Bader's analysis of the density", "program": "our DFT code", "known_error": "In our tests on over 100 crystals, our DFT code's and VASP's mean charges of an element differed by 0.01 e in the median, and by about 0.3 e at most, in perchlorates, where our DFT code's match a calculation with all the electrons."}, "notes": ["A Bader charge is not an oxidation state: in a salt it's usually smaller, and in an alloy it also counts how the atoms share the space.", "Our own script averages the atoms' charges, and gives any maximum of the density on a bond between two like atoms of a non-metal or metalloid to those atoms.", "Electrons between the atoms, as in an electride, count as an atom's unless the density has a maximum there.", "The values leave out spin–orbit coupling."], "structure": {"cell": {"a": 3.877, "c": 4.024}, "sites": [["Ti", "1a", 0, 0, 0], ["Mo", "1c", 0.5, 0.5, 0], ["Pt", "2e", 0, 0.5, 0.5]], "relaxed_in": "r²SCAN", "starting_structure": "a calculated one from the Alexandria database"}, "values": {"mean_charges_e": {"Ti": 1.47, "Mo": 0.58, "Pt": -1.02}, "mean_basin_volumes_Å3": {"Ti": 9.2, "Mo": 14.4, "Pt": 18.5}}, "ground_state": {"method": "r²SCAN", "program": "our DFT code", "energy_above_hull_meV_per_atom": 88, "magnetic_order": "none"}, "run_times": {"this_property": ["Our DFT code, r²SCAN single point with Bader charges (4 atoms, 3,528 k-points): 20 s on 4 vCPUs (AMD EPYC)."]}}